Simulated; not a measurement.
{"property": "adsorption energy", "adsorbate": "NMe3", "adsorbate_name": "trimethylamine", "adsorbate_formula": "C3H9N", "surface": "bare NiAl(110)", "series": ["Adsorption of ammonia and the methylamines on bare NiAl(110), changing the number of methyl groups", "Adsorption of NMe3 on bare silicides and aluminides, changing the compound"], "definition": "The energy of the slab with one adsorbate, less those of the relaxed clean slab and the free adsorbate, so that a negative one means binding. It has no zero-point, thermal or spin–orbit term.", "method": "Plane-wave PAW DFT, with a dipole correction and Gaussian smearing of 0.2 eV, extrapolated to none. r²SCAN+rVV10 relaxed the slabs at a cutoff of 570 eV with a shifted 2×2 mesh, and their energies are single points with a Γ-centred 3×3 mesh. rev-vdW-DF2 and vdW-DF2 each relaxed the lowest structure and its references again, with no search of its own (so a looser form may be lower in it) and with the slab scaled to its own lattice, at 510 eV (570 for vdW-DF2). The free adsorbate is in a box, at Γ with 0.01 eV of smearing, relaxed from a conformer that the learned potential OrbMol chose. The DFT code's cutoffs are the middle of a smooth edge, and its single points have its search for lower electronic states. The slab's runs have no spin.", "slab": "The slab was cut from the bulk crystal, with 4 atomic layers. The lowest 2 are held at the bulk's places. Its cell has 32 Ni and 32 Al, and one adsorbate on one side, which is 1.08 per nm².", "search": "The learned potential PET-MAD with D3 and another learned potential proposed poses from 240 starts and 48 further moves. DFT took a few steps in 6 trials, and went on to relax 2. The search was for the whole molecule, and didn't look for its reactions, whose products may lie much lower. Starts were put in contact, so a barrier may lie between the gas and a structure here.", "known_errors": "Against 16 measured energies of NH₃ and small organic molecules on Cu, Ag, Au and Pt, r²SCAN+rVV10 failed our check. It missed them by 0.22 eV on average (31% of their mean), always binding too strongly, and changes between like cases by 0.22 eV (42%). The other methods' errors in the energies were 11% in rev-vdW-DF2, 34% in vdW-DF2 and 55% in RPBE (4 cases). Against the RPA on its own structures, on Cu, Ru, Mo and TiN, r²SCAN+rVV10 bound molecules more strongly by 0.42 eV on average (44%, in 38 cases), and atoms and radicals by 0.45 eV (12%, in 17). rev-vdW-DF2 did so by 21% and 13%. In 70 random cases, two searches that were at least as thorough as this one differed by over 0.05 eV in five (by up to 1.2 eV, or about 50%), and in a sixth only one of them found a minimum with the molecule whole. So a lower structure is missed in a few per cent or more. In 25 cases, 1.3 to 2 times the area moved the energy by 0.02 eV on average (1%), and 0.19 at most. On ten metallic faces two more held layers moved CO's and O's energies by 0.06 eV on average (2%), and by 0.13 at most.", "adsorption_energy_eV": {"r²SCAN+rVV10": -1.11, "rev-vdW-DF2": -1.01, "vdW-DF2": -0.74}, "agreement": "The 3 functionals agree on the sign. They span 0.37 eV, or 33% of r²SCAN+rVV10's value.", "log10_of_the_desorption_rate_per_s": {"about": "Only an estimate, which takes the binding energy for the barrier. Its prefactor of 1e16 per second is assumed, and could be off by two or three powers of ten. Each 0.1 eV of error in the energy is about another, and r²SCAN+rVV10 mostly binds too strongly, so the true rate is probably higher, and may lie outside the range. A reaction may come first.", "150 °C": {"r²SCAN+rVV10": 3, "range_over_the_functionals": [3, 7]}, "300 °C": {"r²SCAN+rVV10": 6, "range_over_the_functionals": [6, 9]}}, "in_r²SCAN+rVV10": {"geometry": {"about": "A bond here is a distance within 0.4 Å of the sum of two covalent radii, or 0.3 Å with H.", "binding": "Its N is bonded to 1 Al of the surface.", "bonds_to_the_surface": {"adsorbate N (which had bonds to 3 C) to surface Al": {"ang": [2.19], "bond_index_ICOBI": [0.36]}}, "height_of_its_lowest_N_over_the_outermost_Al_and_Ni_ang": 2.61, "its_most_changed_bonds_free_and_adsorbed_ang": {"C–N": [[1.449, 1.477], [1.45, 1.477], [1.449, 1.476]], "C–H": [[1.106, 1.096], [1.106, 1.096], [1.106, 1.096], [1.091, 1.09]]}, "angles_free_and_adsorbed_deg": {"at its bonded N": [[110.8, 110.8, 110.8], [108.0, 108.7, 108.7]]}, "largest_move_in_the_slab_but_for_H_ang": {"Al": 0.33}, "shortest_distance_to_its_periodic_images_ang": 5.72}, "parts_of_the_energy_eV": {"straining_the_slab": 0.19, "straining_the_adsorbate": 0.06, "between_its_periodic_images_without_the_slab": 0.0, "joining_the_two_in_those_shapes": -1.36}, "rVV10's_term_within_the_whole_eV": -0.35, "bader_charges_e": {"net_on_the_adsorbate's_atoms": -0.09, "at_its_closest_bonds_before_and_after": {"adsorbate N (which had bonds to 3 C)": [-1.03, -1.2], "surface Al": [1.51, 1.75]}}, "dipole_of_the_free_adsorbate_debye": 0.49, "work_function_clean_and_covered_eV": [4.87, 3.55], "other_relaxed_structures": [{"binding": "Its N is near enough to the surface's Ni for a long or partial bond.", "closest_bonds": ["adsorbate N (which had bonds to 3 C) to surface Ni, 2.40 Å"], "energy_from_the_same_zero_eV": -0.6}], "structure": {"about": "In Å, from the slab's nearest atom, with z along the outward normal.", "cell_ang": [[11.43, 0.0, 0.0], [-5.715, 8.082, 0.0], [0.0, 0.0, 27.0]], "adsorbate": ["C 0.06 1.37 2.72", "N 0.00 -0.01 2.19", "C 1.16 -0.76 2.71", "C -1.22 -0.66 2.71", "H 0.97 1.85 2.35", "H -0.80 1.93 2.36", "H 0.07 1.35 3.82", "H 1.16 -1.77 2.29", "H 1.12 -0.81 3.80", "H 2.09 -0.26 2.41", "H -2.10 -0.08 2.40", "H -1.19 -0.70 3.80", "H -1.30 -1.67 2.29"], "nearest_atoms_of_the_slab": ["Al 0.00 0.00 0.00", "Ni 1.41 -2.02 -0.53", "Ni -1.41 -2.02 -0.53", "Al -2.86 0.00 -0.38", "Al 2.86 0.00 -0.38", "Ni 1.42 2.01 -0.53", "Ni -1.42 2.01 -0.53", "Al 0.00 4.04 -0.35", "Al 0.00 -4.04 -0.33", "Al 2.86 -4.04 -0.34", "Al -2.86 -4.04 -0.34"]}}, "as_the_other_functionals_relaxed_it": {"rev-vdW-DF2": {"lattice_longer_by_percent": 0.8, "bond_from_its_N_to_Al_ang": 2.22}, "vdW-DF2": {"lattice_longer_by_percent": 2.8, "bond_from_its_N_to_Al_ang": 2.31}}, "orbital_levels_from_the_vacuum_eV": {"about": "An empty level within 1.2 eV of the vacuum is left out.", "r²SCAN+rVV10": {"free_adsorbate": {"highest_filled": -5.11}}}, "runs_below": "They are those on the slab with its adsorbate, and any that ran out of memory. The references' had like inputs, and are left out with their warnings. The first steps were stopped after six on purpose, which the DFT code can call a failure.", "run_times": ["relaxations with a learned potential, and not DFT (77 atoms): 21 s on one shared H100.", "search for poses with the learned potential PET-MAD-S 1.6.0 and D3 (77 atoms): 724 s on 16 vCPUs (AMD EPYC).", "r²SCAN+rVV10 first steps from several poses in the DFT code, 2 runs (77 atoms): 437 to 553 s each on 8 vCPUs (AMD EPYC, Intel Xeon).", "r²SCAN+rVV10 relaxation, 2 runs (77 atoms): 53 to 68 s each on 8 vCPUs (AMD EPYC, Intel Xeon).", "r²SCAN+rVV10 single point, 2 runs (77 atoms): 245 to 1,097 s each on 8 vCPUs (AMD EPYC, Intel Xeon).", "rev-vdW-DF2 relaxation (77 atoms): 60 s on 8 vCPUs (AMD EPYC).", "rev-vdW-DF2 single point (77 atoms): 53 s on 8 vCPUs (AMD EPYC).", "vdW-DF2 relaxation (77 atoms): 218 s on 8 vCPUs (Intel Xeon).", "vdW-DF2 single point (77 atoms): 80 s on 8 vCPUs (AMD EPYC)."]}